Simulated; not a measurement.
{"formula": "Ti2Pt2AlSb", "space_group": "I-42d", "property": "surface energy and band edges", "of": {"face": "(1 0 1)", "terminations": ["half a plane of Pt, with TiSb at 0.70 Å beneath it as cut", "half a plane of Pt, with TiSb at 0.70 Å beneath it as cut"]}, "method": {"name": "r²SCAN on a slab, with HSE06 for the band edges that are marked so", "program": "dft", "known_error": "In our tests on ten faces, ionisation energies were on average 0.4 eV off in HSE06 and 0.8 in r²SCAN, and up to 1.1 and 1.7 too low (MgO), and seven faces' affinities 0.3 and 0.4 eV off on average, and up to 0.9 and 1.2; the surface energy is untested."}, "notes": ["The band edges given are the crystal's own.", "The surface stress is rough: in our test on one face of a metal, it went from 0.8 to 1.9 N/m with the mesh and the thickness.", "The cut leaves half of one plane on each side, and a face that ends in a whole plane can have very different values.", "The cut breaks 9.6 Ti–Pt (2.55 to 2.72 Å), 9.6 Ti–Sb (3.05 to 3.11 Å), 7.2 Pt–Sb (2.69 Å), 4.8 Ti–Al (3.05 Å) and 2.4 Pt–Al (2.59 Å) bonds per nm², for the two new faces together.", "The slab's two sides end in the same planes, but their atoms may lie differently, so its energy and stress are their means, and any pair of numbers has one for each.", "The slab is bare and stoichiometric. A learned potential (PET-OMat) chose its cut and starting positions, from which r²SCAN relaxed it, with its middle held. A reconstruction may have been missed.", "The remaining notes are on the crystal's structure and ground state.", "In an intermetallic compound, boride, carbide or silicide of a transition metal, the gap in r²SCAN can be too wide as well as too narrow.", "With spin–orbit coupling a gap in r²SCAN is usually too narrow, so it needn't be nearer the real one than the gap without."], "caution": "Some of these results are doubtful; see the notes after them.", "structure": {"cell": {"a": 6.091, "c": 12.174}, "sites": [["Ti", "8c", 0, 0, 0.2446], ["Pt", "8d", 0.2363, 0.25, 0.125], ["Al", "4a", 0, 0, 0], ["Sb", "4b", 0, 0, 0.5]], "relaxed_in": "r²SCAN", "starting_structure": "a calculated one from the Open Quantum Materials Database", "slab": {"atoms": 72, "thickness_A": 16.3, "surface_cell": {"a": 7.46, "b": 11.39, "gamma": 102.6}}}, "values": {"mean_surface_energy_J_per_m2": 1.85, "ionisation_energy_eV": [4.59, 4.61], "electron_affinity_eV": [3.63, 3.65], "ionisation_energy_hse06_eV": [4.73, 4.74], "electron_affinity_hse06_eV": [3.28, 3.29], "work_function_eV": [4.17, 4.18], "mean_tensile_surface_stress_averaged_over_directions_N_per_m": 2.0, "outer_atoms_move_out_from_slab_middle_A": [{"Pt": -0.29}, {"Pt": -0.29}]}, "ground_state": {"method": "r²SCAN", "program": "dft", "energy_above_hull_meV_per_atom": 0, "magnetic_order": "none"}, "notes_on_the_results": {"notes": ["The slab has next to no gap, because its faces have states of their own or charge passes between them. Moments or a larger reconstruction could open a gap and lower the energy.", "HSE06 was run on a mesh that is coarse for a slab with no gap, so its band edges are less sure.", "The values leave out spin–orbit coupling, which takes the crystal's gap from 0.95 to 0.84 eV, and can move both band edges.", "Another cut of this face gives 1.86 J/m², as the mean of its two sides.", "Another cut of this face gives 1.86 J/m²."]}, "run_times": {"this_property": ["The learned potential PET-OMat, first guess at the structure, which DFT may not use (12 atoms): 8 s on 4 vCPUs (Intel Xeon).", "The learned potential PET-OMat, screening and relaxations of candidate slabs, 3 runs (at most 128 atoms): from 59 s (1 face) to 4.8 min (12 faces) on 16 vCPUs (AMD EPYC), summing to 7.3 min.", "r²SCAN single point, 28 runs: from 20 s (48 atoms, 6 k-points, cell with vacuum) to 5.2 min (72 atoms, 40 k-points, cell with vacuum) on 16 vCPUs, summing to 49 min.", "r²SCAN single point, 7 runs: from 35 s (24 atoms, 9 k-points, cell with vacuum) to 1.8 min (24 atoms, 105 k-points) on 4 vCPUs (Intel Xeon), summing to 7.2 min.", "r²SCAN relaxation in a fixed cell, 15 runs (cell with vacuum): from 20 s (24 atoms, 12 k-points, 5 steps) to 4.0 min (60 atoms, 25 k-points, 6 steps) on 16 vCPUs, summing to 21 min.", "r²SCAN single point with band energies, 4 runs (cell with vacuum): from 86 s (36 atoms, 20 k-points, bands at 20 k-points) to 4.7 min (72 atoms, 15 k-points, bands at 14 k-points) on 16 vCPUs (Intel Xeon), summing to 14 min.", "r²SCAN single point with band energies (12 atoms, 75 k-points, bands at 1 k-point): 13 s on 4 vCPUs (Intel Xeon).", "HSE06 single point with band energies (12 atoms, 75 k-points, bands at 1 k-point): 39 s on 16 vCPUs (Intel Xeon).", "HSE06 single point with band energies (12 atoms, 75 k-points, bands at 1 k-point): 59 s on 16 vCPUs (AMD EPYC).", "HSE06 single point, 6 runs (cell with vacuum): from 80 s to 3.7 min (both of those: 24 atoms, 16 k-points) on 16 vCPUs, summing to 17 min.", "Together these used 30 vCPU-hours.", "These runs were for 6 cuts of its faces together."]}}